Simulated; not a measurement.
{"formula": "Sc3CoGa3Si2", "space_group": "P-62m", "property": "plasma frequency and Fermi velocity", "method": {"name": "r²SCAN", "program": "The DFT code and BoltzTraP2 26.3.1", "known_error": "In our tests on 28 metals, its plasma frequencies missed the measured ones by 13% in the median and were mostly too high, most of all in the magnets Fe and FeSn, at 1.7 and 2.6 times the measured."}, "notes": ["BoltzTraP2 interpolated the bands from 126 irreducible k-points. The sums over the Fermi surface are at 300 K, without spin–orbit coupling. The plasma frequency is Drude's, unscreened. All electrons are taken to have one mean free path λ, which isn't calculated. Correlations that make electrons heavier are left out.", "The remaining notes are on the crystal's structure and ground state.", "r²SCAN puts the magnetic metals Cr, Fe and Co too low in energy beside many of their compounds, so one that has been made can seem unstable, most of all where that element is among its competing phases."], "structure": {"cell": {"a": 6.535, "c": 3.937}, "sites": [["Sc", "3f", 0.4033, 0, 0], ["Co", "1a", 0, 0, 0], ["Ga", "3g", 0.761, 0, 0.5], ["Si", "2d", "1/3", "2/3", 0.5]], "relaxed_in": "r²SCAN", "starting_structure": "a calculated one from the Alexandria database"}, "values": {"plasma_frequency_eV": 2.95, "rms_fermi_velocity_1e5_m_per_s": 4.59, "resistivity_times_mean_free_path_1e-16_ohm_m2": 27.0, "lowest_plasma_frequency_eV": 2.86, "highest_plasma_frequency_eV": 3.11, "resistivity_times_mean_free_path_along_best_axis_1e-16_ohm_m2": 21.5, "resistivity_times_mean_free_path_along_worst_axis_1e-16_ohm_m2": 30.8}, "ground_state": {"method": "r²SCAN", "program": "dft", "energy_above_hull_meV_per_atom": 23, "magnetic_order": "none"}, "notes_on_the_results": {"notes": ["The plasma frequency is 2.86 eV in the ab plane and 3.11 along c, with a root mean square of 2.95. On their own k-mesh, these sums have 0.26 states per eV and atom at the Fermi level.", "The resistivity times λ is 30.8 × 10⁻¹⁶ Ω m² in the ab plane and 21.5 along c, with a harmonic mean of 27.0."]}, "run_times": {"this_property": ["r²SCAN single point with band energies, 2 runs (9 atoms, 360 k-points): 18 s (bands at 56 k-points) and 27 s (bands at 126 k-points) on 4 vCPUs (AMD EPYC).", "r²SCAN single point with band energies (9 atoms, 360 k-points, bands at 320 k-points): 13 s on 16 vCPUs (AMD EPYC).", "BoltzTraP2, band interpolation and Boltzmann transport, 2 runs (9 atoms, 6 bands): 3 s (56 irreducible k-points) and 4 s (126 irreducible k-points) on 4 vCPUs (Intel Xeon).", "Together these used 6.9 vCPU-minutes."]}}